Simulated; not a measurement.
{"formula": "MgIrNbO6", "space_group": "P4_2nm", "property": "altermagnetism and spin splitting", "method": {"name": "r²SCAN", "program": "dft", "known_error": "Its classing of a given order agreed with a second analysis for all 137 antiferromagnets in our tests, so it is as sure as the calculated order and structure."}, "notes": ["The values leave out spin–orbit coupling.", "The remaining notes are on the crystal's structure and ground state.", "The magnetic orders were compared without spin–orbit coupling, which is strong on Ir, and can change which is lowest.", "r²SCAN can choose the wrong magnetic order, or give one to a crystal that really has none."], "caution": "The crystal's structure or ground state is in some doubt; see the notes after the results.", "structure": {"cell": {"a": 4.646, "c": 9.26}, "sites": [["Mg", "2a", 0, 0, 0], ["Ir", "2a", 0, 0, 0.3314], ["Nb", "2a", 0, 0, 0.6641], ["O", "4c", 0.1899, 0.1899, 0.4991], ["O", "4c", 0.1993, 0.1993, 0.1736], ["O", "4c", 0.2085, 0.2085, 0.8244]], "relaxed_in": "r²SCAN", "starting_structure": "a calculated one from the Alexandria database"}, "values": {"is_altermagnet": false, "largest_spin_moment_within_a_sphere_μB": 0.75, "best_other_order_less_best_altermagnet_meV_per_magnetic_atom": -34}, "ground_state": {"method": "r²SCAN", "program": "dft", "energy_above_hull_meV_per_atom": 86, "magnetic_order": "antiferromagnetic"}, "notes_on_the_results": {"notes": ["In the calculated order, spins are opposed in all of the Ir–Ir pairs at 4.65 Å and in half at 5.68 Å. The real crystal's pattern can be another.", "It isn't an altermagnet, since a translation takes one spin's atoms to the other's, which makes the two spins' bands the same at every k-point. Of the orders that were searched, the best altermagnet lies 34 meV per Ir higher. That compares the best order of each sort on the structure and k-points of the search's rougher runs, and so leaves out what each gains by relaxing.", "The remaining notes are on the crystal's structure and ground state.", "The ground state's band edges weren't searched for again with spin–orbit coupling, so its gap with that may be too wide.", "Without a U, the gap in r²SCAN of a compound with moments on an open d shell can be several times too narrow.", "By the formula's charges, its Ir has four 5d electrons, and in an octahedron spin–orbit coupling usually leaves such an ion with no moment (J = 0). So the real crystal may well have no moments on Ir, and no order of them. In our tests K₂OsBr₆ and Ba₂YIrO₆ kept their moments even with the coupling, though both are really non-magnetic (Warzanowski et al., doi:10.1103/PhysRevB.108.125120, 2023; and Hammerath et al., arXiv:1707.06027, 2017)."]}}